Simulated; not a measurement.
{"formula": "CoSi4", "space_group": "I4/mmm", "property": "relaxed structure and formation energy", "method": {"name": "r²SCAN", "program": "dft", "known_error": "On alloys and other crystals with few anions or none in our tests, it missed measured formation enthalpies by 0.05 eV per atom and volumes by 1.5% on average. Its competing phases and elements may have used any of our builds. Put on one zero, their energies agreed within 0.13 meV per atom in nine of ten, but about one magnetic run in fifty ended in another state."}, "notes": ["A learned potential took the relaxation's first steps, and DFT finished it. No distortion of lower symmetry was looked for, except any that an order of spins or orbitals brings, so the crystal may be unstable against one.", "The hull is built from a list of measured and predicted phases of these elements, in the same method. Most of those were relaxed by a learned potential and then loosely by DFT, which in a few left the potential's cell as it was.", "In our tests the cohesive energies of 22 transition metals missed by 0.4 eV per atom on average, and a compound carries its elements' errors in proportion.", "The states at the Fermi level are averaged over about 0.1 eV.", "The formation energy is relative to ferromagnetic fcc Co (lower in r²SCAN than its usual form) and diamond Si.", "Our list of phases has no other structure of this formula, so none was compared.", "r²SCAN puts the magnetic metals Cr, Fe and Co too low in energy beside many of their compounds, so one that has been made can seem unstable, most of all where that element is among its competing phases. In our tests, the formation energies of CoSb, Co₂P, Zr₂Co, HfCo₂, FeGe, FeSi and Cr₃Si lay about 0.1 to 0.2 eV per atom above measured ones, but those of Pt's alloys with Cr or Fe (CrPt₃, FePt, FePt₃ and Fe₃Pt) lay about as far below."], "structure": {"cell": {"a": 3.72, "c": 10.063}, "sites": [["Co", "2a", 0, 0, 0], ["Si", "8g", 0, 0.5, 0.1331]], "relaxed_in": "r²SCAN", "before_relaxation": {"source": "a calculated one from the Open Quantum Materials Database", "space_group": "I4/mmm", "cell": {"a": 3.729, "c": 10.129}, "sites": [["Co", "2a", 0, 0, 0], ["Si", "8g", 0, 0.5, 0.1337]]}}, "values": {"formation_energy_eV_per_atom": -0.11, "energy_above_hull_meV_per_atom": 130, "cohesive_energy_eV_per_atom": 4.79, "band_gap_eV": 0.0, "states_at_fermi_level_per_eV_per_atom": 0.22, "unenhanced_sommerfeld_coefficient_mJ_per_K2_per_mol_of_atoms": 0.51, "density_g_per_cm3": 4.08, "volume_Å3_per_atom": 13.93, "magnetic_order": "none", "dimensions_of_bonding": 3, "is_polar": false, "nearest_neighbours_Å": {"Co–Si": 2.29}, "neighbours": {"Co": "8 Si at 2.29 Å [cube]", "Si": "2 Co at 2.29 Å and 6 Si (1 at 2.35, 4 at 2.63 and 1 at 2.68 Å)"}, "shortest_distances_of_other_pairs_Å": {"Co–Co": 3.72}, "lowest_mixture_of_other_formulas": [{"formula": "CoSi2", "space_group": "Fm-3m", "share_of_atoms": 0.6, "formation_energy_eV_per_atom": -0.401, "structure_is_from": "the Materials Project"}, {"formula": "Si", "share_of_atoms": 0.4}], "energy_above_that_mixture_meV_per_atom": 130}, "notes_on_the_results": {"notes": ["No lower state came from starting with parallel or opposed spins."]}, "run_times": {"relaxation_and_ground_state": ["The learned potential PET-OMat, first guess at the structure, which DFT may not use (5 atoms): 11 s on 4 vCPUs (Intel Xeon).", "r²SCAN single point, 10 runs: from 3 s (5 atoms, 147 k-points, spin-polarised) to 12 s (10 atoms, 256 k-points, spin-polarised, light settings) on 4 vCPUs, summing to 61 s.", "r²SCAN relaxation (5 atoms, 576 k-points, 5 steps): 14 s on 4 vCPUs (AMD EPYC 7R43).", "r²SCAN single point with band energies (5 atoms, 800 k-points, bands at 284 k-points): 15 s on 4 vCPUs (Intel Xeon Platinum 8488C).", "Together these used 6.7 vCPU-minutes."]}}